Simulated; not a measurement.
{"formula": "Cu2MnGaS4", "space_group": "I-42m", "property": "plasma frequency and Fermi velocity", "method": {"name": "r²SCAN", "program": "The DFT code and BoltzTraP2 26.3.1", "known_error": "In our tests on 28 metals, its plasma frequencies missed the measured ones by 13% in the median and were mostly too high, most of all in the magnets Fe and FeSn, at 1.7 and 2.6 times the measured."}, "notes": ["BoltzTraP2 interpolated the bands from 153 irreducible k-points. The sums over the Fermi surface are at 300 K, without spin–orbit coupling. The plasma frequency is Drude's, unscreened. All electrons are taken to have one mean free path λ, which isn't calculated. Correlations that make electrons heavier are left out.", "These are the figures of the magnetic order that is given, and can change much with that order.", "The remaining notes are on the crystal's structure and ground state.", "Without a U, r²SCAN can turn an insulating sulfide or selenide with moments into a metal, as r²SCAN did GaV₄S₈ in our tests, though most such metals had no gap in HSE06 either.", "r²SCAN can give a metal moments that are too large, or that the real one lacks, and can choose the wrong order."], "caution": "The crystal's structure or ground state is in some doubt; see the notes after the results.", "structure": {"cell": {"a": 5.346, "c": 10.558}, "sites": [["Cu", "4d", 0, 0.5, 0.25], ["Mn", "2a", 0, 0, 0], ["Ga", "2b", 0, 0, 0.5], ["S", "8i", 0.2438, 0.2438, 0.3714]], "relaxed_in": "r²SCAN", "starting_structure": "a calculated one from the Alexandria database"}, "values": {"plasma_frequency_eV": 2.38, "rms_fermi_velocity_1e5_m_per_s": 3.07, "resistivity_times_mean_free_path_1e-16_ohm_m2": 30.2, "lowest_plasma_frequency_eV": 2.2, "highest_plasma_frequency_eV": 2.46, "resistivity_times_mean_free_path_along_best_axis_1e-16_ohm_m2": 27.6, "resistivity_times_mean_free_path_along_worst_axis_1e-16_ohm_m2": 37.3, "spin_polarisation_of_current_percent": 100}, "ground_state": {"method": "r²SCAN", "program": "dft", "energy_above_hull_meV_per_atom": 8, "magnetic_order": "ferromagnetic"}, "notes_on_the_results": {"notes": ["The plasma frequency is 2.46 eV in the ab plane and 2.20 along c, with a root mean square of 2.38.", "The resistivity times λ is 27.6 × 10⁻¹⁶ Ω m² in the ab plane and 37.3 along c, with a harmonic mean of 30.2.", "The mean plasma frequency is 2.38 eV for the majority spin and 0.00 eV for the minority spin, which add in squares. In these sums the two spins have 0.43 and 0.00 states per eV and atom. With one relaxation time, the current's spin polarisation is 100%, in favour of the majority spin.", "The remaining notes are on the crystal's structure and ground state.", "The Mn ions lie on a symmetry axis and, by a rough count from the net moment, may have their d level partly filled. Uniform strains that split it led to no clearly lower state, but no run started from a Jahn–Teller distortion that alternates from ion to ion. So r²SCAN could have missed a gap that needs such a distortion, or an order of the orbitals or charges."]}, "run_times": {"this_property": ["r²SCAN single point with band energies, 3 runs (8 atoms, 600 k-points, spin-polarised): from 11 s (bands at 50 k-points) to 31 s (bands at 320 k-points) on 16 vCPUs (AMD EPYC), summing to 60 s.", "BoltzTraP2, band interpolation and Boltzmann transport, 2 runs (8 atoms, 6 bands): 3 s (50 irreducible k-points) and 3 s (153 irreducible k-points) on 4 vCPUs (Intel Xeon).", "Together these used 16 vCPU-minutes."]}}